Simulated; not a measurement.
{"formula": "C12H36Br2P4Tc", "space_group": "I-42m", "property": "magnetic ground state among collinear orders", "method": {"name": "r²SCAN+rVV10", "program": "dft", "known_error": "On insulators without a U in our tests, it told rightly whether a magnet has a net moment or is an antiferromagnet in 124 of 135, missed measured ordered moments by 0.4 μB on average, and gave an order to 9 of 22 that really have none. Its competing phases and elements may have used any of our builds. Put on one zero, their energies agreed within 0.13 meV per atom in nine of ten, but about one magnetic run in fifty ended in another state."}, "notes": ["The moments are spins alone, and a site's is that within a sphere whose radius is about 0.4 of its atom's shortest bond.", "Without a U, the gap in r²SCAN+rVV10 of a compound with moments on an open d shell can be several times too narrow."], "caution": "Some of these results are doubtful; see the notes after them.", "structure": {"cell": {"a": 9.357, "c": 11.96}, "sites": [["Tc", "2a", 0, 0, 0], ["C", "8i", 0.2338, 0.2338, 0.4138], ["C", "16j", 0.1262, 0.3347, 0.1164], ["P", "8i", 0.1795, 0.1795, 0.0326], ["H", "8i", 0.1549, 0.1549, 0.441], ["H", "16j", 0.05, 0.4006, 0.0714], ["H", "16j", 0.0754, 0.2965, 0.1928], ["H", "16j", 0.1008, 0.2803, 0.6378], ["H", "16j", 0.1813, 0.3141, 0.3621], ["Br", "4e", 0, 0, 0.2187]], "relaxed_in": "r²SCAN+rVV10", "starting_structure": "a measured one from the Crystallography Open Database"}, "values": {"magnetic_order": "ferromagnetic", "kind_of_order_is_decided_in_this_method": false, "net_moment_μB_per_formula_unit": 1.0, "magnetisation_T": 0.022, "site_moments_μB": {"Tc": 0.65, "Br": 0.03}, "list_of_orders_from_another_structure_or_filling": [{"order": "spins opposed in half of the Tc–Tc pairs at 8.92 Å", "energy_meV_per_magnetic_atom": -134}, {"order": "parallel spins", "energy_meV_per_magnetic_atom": 0}, {"order": "spins opposed in all of the Tc–Tc pairs at 8.92 Å", "energy_meV_per_magnetic_atom": 9.3}, {"order": "no moments", "energy_meV_per_magnetic_atom": 222}]}, "ground_state": {"method": "r²SCAN+rVV10", "program": "dft", "energy_above_hull_meV_per_atom": 39}, "notes_on_the_results": {"notes": ["By their coarse meshes of k-points, the list's energies can be several meV off.", "The magnetic order is undecided, since the lowest states are too close to rank with confidence. One of them has opposed spins and no net moment, and the values are for another.", "This is the lowest state found from four collinear starts. The list's distances and energies, per Tc, are from rougher runs with fewer k-points, on the structure to which parallel spins first relaxed. With the two compared states relaxed and with the full k-points, the best other state lies 0.2 meV per Tc higher. In the list, the states at 0, +9.3 and +222 are metals.", "Parallel spins gain 201 meV per Tc by a distortion that changes the crystal's symmetry, to which an opposed order led, and the comparison allows for that.", "A distortion to a lower symmetry strains the crystal by up to 1.2% and shifts atoms by up to 0.09 Å, which is averaged out in the structure that is given.", "The list is from before parallel spins gained 201 meV per Tc, so its differences hold much of that gain, and aren't couplings of the spins."]}}